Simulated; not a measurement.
{"material": "amorphous Ga₀.₆Al₀.₄O₁.₅ on monolayer MoTe₂", "family": "amorphous insulators on monolayer channels", "design": {"channel": "MoTe2", "host": "Ga", "guest": "Al", "share": 0.4, "nitrogen": 0}, "what": "one periodic stack of amorphous Ga₀.₆Al₀.₄O₁.₅ and monolayer MoTe₂, with two interfaces", "formula": "Al27Ga41Mo12H8O106Te24", "method": "A stack is periodic, with one perfect trigonal prismatic sheet of 12 formula units between the two faces of a film of the insulator. The film was melted and quenched alone by the learned potential PET-MAD, with every mass set to 25 u, and four hydrogens on each face, which extra anions balance (two H₂O in an oxide). Restraints kept it within 21 Å, the anions apart, and each hydrogen on an anion near its face. That potential, with D3's dispersion, laid the sheet on the film and set the stack's height. Then r²SCAN+rVV10 relaxed its atoms for up to about eight steps at Γ, and r²SCAN at one other k-point lined up the sheet and the film's middle by the potentials at their atoms. The insulator's edges are medians over 6 cells of the glass alone, which PET-MAD quenched and r²SCAN relaxed. They are from PBE0 with 1/ε∞ of exact exchange, in one snapshot of PET-MAD's zero-point and 300 K vibrations. The sheet is cut from the 2H crystal, as r²SCAN+rVV10 relaxes that. Its edges are the free sheet's in HSE06, each moved as spin–orbit coupling moves r²SCAN's. The code is our DFT code, but for the crystal, the spin–orbit shifts and the glass's ε∞, which are VASP's.", "check_against_measurements": {"summary": "This method failed its check, against 20 barriers for holes by photoemission on MoS₂ and WS₂ of one or more layers. A change of insulator was 1.31 eV off (root mean square), where 0.5 was allowed and predicting no change gives 1.28. The values were 1.0 eV off, and the worst, one each of TiO₂ and ZnO, 2.5 eV. Three changes of channel on silica were 0.95 eV off, against 0.57. Six conduction edges by internal photoemission were from 0.4 eV too low to 1.4 eV too high. These figures are from before hydrogen was tethered to the anions in the melt. The channel's gap, which the barrier for electrons subtracts, is unchecked, as are the density, the permittivity and the bonds.", "properties": {}}, "caveats": ["The barriers rest on the dipoles of the film's faces, which the potential and the assumed amount of hydrogen set, and the standard errors leave that out. The potential feels no long-range field, and nothing keeps a film unpolarised. So a stack's barriers are for the film's middle, between faces whose own can differ by 2 eV. An insulator that is grown on a sheet may meet it quite differently, and its screening of the sheet's gap isn't included.", "A stack has a gap if r²SCAN gives it over 0.3 eV at its one k-point. The others are averaged in, and the mean is unsound if they are the majority.", "By our own rule, a cell is partly crystallised if its cations' strongest Bragg peak is over half a perfect crystal's. Glassy ones have 0.15 to 0.4 of it, and some lie between.", "The hybrid's gaps of these glasses can miss those of real films by about 2 eV either way. Silica's is 9.9 eV against a measured 8.9 (Afanas'ev and Stesmans, 2000).", "The quick quench leaves defects in some films, such as molecules of water, or silicon with under four anions."], "this_stack": {"electron_barrier_ev": -0.05, "hole_barrier_ev": 4.061, "r2scan_gap_at_one_k_point_ev": 0.996}, "mean_of_all_stacks": {"electron_barrier_ev": 0.265, "hole_barrier_ev": 3.745, "percent_with_a_gap": 100.0}, "partly_crystallised": false, "strongest_bragg_peak_of_the_cations": 0.156, "closest_pair_across_without_hydrogen": {"atoms": "Te–O", "angstrom": 2.99}, "hydrogens_on_no_anion": 0, "oxygens_with_two_or_more_hydrogens": 0, "quench_ps": 14.7, "structure_from_learned_potential": {"lattice_angstrom": [[12.271, 0.0, 0.0], [-6.135, 10.627, 0.0], [0.0, 0.0, 26.469]], "sites_fractional": [["Mo", 0.1708, 0.6627, 0.0716], ["Te", 0.8386, 0.3299, 0.0037], ["Te", 0.8384, 0.3306, 0.1388], ["Mo", 0.3393, 0.9986, 0.0723], ["Te", 0.0061, 0.6641, 0.003], ["Te", 0.0052, 0.6644, 0.1392], ["Mo", 0.1726, 0.1645, 0.0707], ["Te", 0.8404, 0.831, 0.0023], ["Te", 0.8386, 0.8311, 0.1383], ["Mo", 0.3394, 0.4981, 0.0704], ["Te", 0.0064, 0.1642, 0.0023], ["Te", 0.0051, 0.1629, 0.1383], ["Mo", 0.5082, 0.8319, 0.0703], ["Te", 0.1703, 0.4961, 0.0034], ["Te", 0.1721, 0.497, 0.1389], ["Mo", 0.5059, 0.3309, 0.0707], ["Te", 0.1731, 0.9975, 0.0034], ["Te", 0.172, 0.9982, 0.1394], ["Mo", 0.6741, 0.6651, 0.07], ["Te", 0.3388, 0.3307, 0.0026], ["Te", 0.3398, 0.3313, 0.1385], ["Mo", 0.8395, 0.9973, 0.07], ["Te", 0.5068, 0.6649, 0.0024], ["Te", 0.5088, 0.6666, 0.1371], ["Mo", 0.6717, 0.1636, 0.0711], ["Te", 0.3379, 0.8298, 0.0055], ["Te", 0.3404, 0.8299, 0.1389], ["Mo", 0.8394, 0.4979, 0.0712], ["Te", 0.5043, 0.1626, 0.0032], ["Te", 0.5067, 0.1657, 0.1394], ["Mo", 0.006, 0.8313, 0.0711], ["Te", 0.6731, 0.4972, 0.0026], ["Te", 0.672, 0.4982, 0.1386], ["Mo", 0.0052, 0.3297, 0.0712], ["Te", 0.6734, 0.998, 0.0019], ["Te", 0.6734, 0.9975, 0.1384], ["Ga", 0.5914, 0.8754, 0.7726], ["O", 0.2721, 0.9724, 0.8003], ["O", 0.3347, 0.9769, 0.4042], ["O", 0.8269, 0.184, 0.4759], ["O", 0.1426, 0.9704, 0.8824], ["O", 0.295, 0.4572, 0.6839], ["O", 0.8362, 0.7623, 0.271], ["O", 0.9394, 0.4122, 0.8797], ["Al", 0.1281, 0.2066, 0.5675], ["O", 0.3618, 0.3585, 0.2916], ["Al", 0.9783, 0.269, 0.5036], ["Ga", 0.6995, 0.5997, 0.6837], ["Ga", 0.2253, 0.0686, 0.4924], ["O", 0.8901, 0.4758, 0.6989], ["O", 0.0123, 0.6994, 0.5549], ["O", 0.9282, 0.4109, 0.4225], ["O", 0.8684, 0.856, 0.7083], ["O", 0.6518, 0.4379, 0.6647], ["Ga", 0.4474, 0.6089, 0.685], ["O", 0.8986, 0.9618, 0.8947], ["Al", 0.6978, 0.9888, 0.3569], ["O", 0.1139, 0.6837, 0.4583], ["Ga", 0.0763, 0.5198, 0.4524], ["Ga", 0.8939, 0.2811, 0.7268], ["O", 0.1575, 0.3425, 0.8687], ["O", 0.7836, 0.9549, 0.5303], ["Ga", 0.9087, 0.8525, 0.6376], ["Ga", 0.3214, 0.3682, 0.6311], ["O", 0.2323, 0.3702, 0.5683], ["Al", 0.573, 0.532, 0.5873], ["O", 0.8345, 0.5318, 0.8264], ["O", 0.3168, 0.8748, 0.7021], ["O", 0.0437, 0.6807, 0.7621], ["O", 0.9784, 0.194, 0.5609], ["Al", 0.8324, 0.3823, 0.8255], ["Al", 0.0077, 0.9563, 0.8554], ["Ga", 0.0077, 0.4933, 0.6416], ["O", 0.3968, 0.3111, 0.6877], ["O", 0.2758, 0.8392, 0.5965], ["O", 0.8962, 0.9948, 0.4323], ["Al", 0.4059, 0.0235, 0.6728], ["O", 0.3951, 0.1997, 0.4841], ["Ga", 0.7207, 0.7957, 0.5637], ["O", 0.1919, 0.5691, 0.8222], ["O", 0.6908, 0.8523, 0.331], ["O", 0.914, 0.135, 0.727], ["Ga", 0.185, 0.3486, 0.4204], ["O", 0.3855, 0.5584, 0.2328], ["Ga", 0.4972, 0.9551, 0.4159], ["Ga", 0.1142, 0.8043, 0.6064], ["Ga", 0.2263, 0.0871, 0.7853], ["Ga", 0.0733, 0.4121, 0.8405], ["O", 0.999, 0.9671, 0.3476], ["Al", 0.432, 0.5196, 0.288], ["Ga", 0.117, 0.1297, 0.3234], ["O", 0.5047, 0.9962, 0.6345], ["O", 0.5783, 0.4786, 0.4619], ["O", 0.8565, 0.6038, 0.4708], ["O", 0.7666, 0.724, 0.3816], ["Al", 0.0186, 0.7399, 0.4899], ["O", 0.5908, 0.8319, 0.5851], ["Ga", 0.535, 0.1819, 0.4902], ["O", 0.4227, 0.6088, 0.3384], ["O", 0.4051, 0.8772, 0.4825], ["O", 0.732, 0.2391, 0.71], ["Ga", 0.3582, 0.6427, 0.3942], ["O", 0.4066, 0.4833, 0.7976], ["O", 0.5767, 0.6394, 0.5348], ["Al", 0.1753, 0.6602, 0.7754], ["O", 0.0735, 0.0777, 0.8085], ["Al", 0.6162, 0.1641, 0.7612], ["Al", 0.709, 0.4851, 0.4935], ["Ga", 0.8699, 0.6666, 0.4045], ["O", 0.0213, 0.366, 0.6792], ["O", 0.2024, 0.512, 0.4156], ["O", 0.2516, 0.1045, 0.3215], ["O", 0.1377, 0.0872, 0.5392], ["O", 0.6505, 0.9412, 0.7003], ["Ga", 0.4156, 0.2566, 0.3093], ["O", 0.3505, 0.4134, 0.4426], ["O", 0.4972, 0.0839, 0.5459], ["Al", 0.5224, 0.6403, 0.7925], ["Al", 0.7491, 0.3683, 0.662], ["Ga", 0.9779, 0.2551, 0.3249], ["O", 0.5851, 0.1281, 0.4356], ["Ga", 0.898, 0.444, 0.3546], ["O", 0.0406, 0.1783, 0.274], ["Al", 0.1645, 0.4384, 0.7138], ["O", 0.1741, 0.0724, 0.425], ["O", 0.5149, 0.7584, 0.832], ["Ga", 0.7621, 0.2686, 0.4376], ["O", 0.5135, 0.675, 0.4254], ["O", 0.6104, 0.2473, 0.6277], ["O", 0.7427, 0.1236, 0.5946], ["O", 0.4884, 0.7156, 0.7406], ["Al", 0.0089, 0.9635, 0.4165], ["O", 0.6965, 0.248, 0.8141], ["O", 0.316, 0.7918, 0.7938], ["O", 0.0533, 0.4372, 0.5139], ["O", 0.346, 0.6066, 0.5208], ["O", 0.4635, 0.1043, 0.7313], ["Ga", 0.5565, 0.884, 0.6454], ["O", 0.4061, 0.7261, 0.6456], ["O", 0.9481, 0.3666, 0.7885], ["O", 0.3505, 0.8844, 0.8827], ["O", 0.9087, 0.5955, 0.3541], ["Al", 0.3818, 0.9425, 0.7652], ["O", 0.8308, 0.1243, 0.3421], ["O", 0.0881, 0.9267, 0.6347], ["O", 0.4286, 0.242, 0.3825], ["Ga", 0.3533, 0.9222, 0.5392], ["Ga", 0.2586, 0.3488, 0.8185], ["O", 0.443, 0.5503, 0.6154], ["O", 0.9324, 0.8124, 0.8161], ["O", 0.1451, 0.3264, 0.7622], ["O", 0.6492, 0.9472, 0.4214], ["O", 0.0918, 0.2569, 0.4712], ["O", 0.5517, 0.5586, 0.7186], ["Al", 0.809, 0.7874, 0.7723], ["Al", 0.7085, 0.5335, 0.7923], ["O", 0.811, 0.6368, 0.742], ["O", 0.5468, 0.9966, 0.7811], ["O", 0.3281, 0.2532, 0.7969], ["O", 0.1652, 0.5634, 0.6106], ["Ga", 0.7815, 0.0102, 0.4663], ["O", 0.6889, 0.333, 0.4858], ["Ga", 0.8101, 0.9703, 0.705], ["O", 0.5292, 0.2157, 0.289], ["Ga", 0.2539, 0.7176, 0.6631], ["O", 0.4612, 0.3653, 0.5929], ["Ga", 0.855, 0.604, 0.588], ["O", 0.6732, 0.6553, 0.8061], ["O", 0.9994, 0.8205, 0.4362], ["Ga", 0.4756, 0.5653, 0.4778], ["O", 0.3567, 0.7877, 0.3936], ["O", 0.0837, 0.6871, 0.6595], ["O", 0.1576, 0.0855, 0.7205], ["Al", 0.212, 0.8871, 0.8602], ["Ga", 0.6042, 0.1763, 0.3372], ["Ga", 0.2626, 0.8268, 0.4405], ["O", 0.7545, 0.8988, 0.7771], ["O", 0.8787, 0.6778, 0.6526], ["O", 0.861, 0.4519, 0.606], ["O", 0.0956, 0.7293, 0.8589], ["O", 0.9825, 0.3994, 0.3118], ["O", 0.5948, 0.3885, 0.7746], ["Al", 0.2947, 0.0841, 0.3841], ["Ga", 0.4544, 0.383, 0.7505], ["O", 0.6699, 0.6705, 0.6271], ["O", 0.1974, 0.5966, 0.7188], ["O", 0.855, 0.9767, 0.632], ["O", 0.2062, 0.9074, 0.5019], ["O", 0.5963, 0.5851, 0.3052], ["O", 0.5681, 0.0153, 0.3454], ["O", 0.8666, 0.7911, 0.5702], ["Ga", 0.0623, 0.1532, 0.7493], ["O", 0.7011, 0.5191, 0.5568], ["Al", 0.6063, 0.1229, 0.5966], ["O", 0.1739, 0.2005, 0.6309], ["Al", 0.9484, 0.6383, 0.7065], ["O", 0.1191, 0.2618, 0.3602], ["Ga", 0.3581, 0.7344, 0.8526], ["O", 0.3282, 0.6553, 0.9139], ["Ga", 0.1965, 0.4939, 0.5551], ["Al", 0.1998, 0.0849, 0.6563], ["Ga", 0.4415, 0.3333, 0.4388], ["Al", 0.4963, 0.2925, 0.6434], ["O", 0.7341, 0.3053, 0.3699], ["Al", 0.8371, 0.0635, 0.582], ["Ga", 0.4498, 0.6774, 0.5756], ["Ga", 0.839, 0.8445, 0.3283], ["Ga", 0.5986, 0.6877, 0.3629], ["Al", 0.9717, 0.6898, 0.8195], ["O", 0.351, 0.1097, 0.6404], ["H", 0.3269, 0.4842, 0.2147], ["H", 0.675, 0.6264, 0.286], ["H", 0.9861, 0.1219, 0.2482], ["H", 0.8921, 0.7288, 0.2752], ["H", 0.9689, 0.4905, 0.8978], ["H", 0.8203, 0.9444, 0.8797], ["H", 0.3074, 0.5697, 0.9072], ["H", 0.3657, 0.8884, 0.9186]]}, "structure_after_r2scan": {"lattice_angstrom": [[12.271, 0.0, 0.0], [-6.135, 10.627, 0.0], [0.0, 0.0, 26.469]], "sites_fractional": [["Mo", 0.2106, 0.6099, 0.0727], ["Te", 0.8764, 0.2733, 0.0051], ["Te", 0.8776, 0.2758, 0.1408], ["Mo", 0.3794, 0.9463, 0.0747], ["Te", 0.0452, 0.6084, 0.0039], ["Te", 0.0445, 0.6094, 0.1407], ["Mo", 0.2107, 0.1103, 0.0734], ["Te", 0.8788, 0.7762, 0.0037], ["Te", 0.8782, 0.7747, 0.1393], ["Mo", 0.3795, 0.4439, 0.0731], ["Te", 0.0455, 0.1093, 0.0039], ["Te", 0.043, 0.1082, 0.1407], ["Mo", 0.5458, 0.7755, 0.0736], ["Te", 0.2106, 0.442, 0.0053], ["Te", 0.2092, 0.4406, 0.1393], ["Mo", 0.5452, 0.2755, 0.0733], ["Te", 0.2131, 0.9446, 0.0058], ["Te", 0.209, 0.9421, 0.1412], ["Mo", 0.7117, 0.6088, 0.0715], ["Te", 0.3782, 0.2764, 0.0054], ["Te", 0.3787, 0.277, 0.1413], ["Mo", 0.879, 0.9431, 0.0722], ["Te", 0.5442, 0.6099, 0.0043], ["Te", 0.5482, 0.6091, 0.1407], ["Mo", 0.7097, 0.1082, 0.0735], ["Te", 0.3798, 0.7802, 0.0072], ["Te", 0.3783, 0.7766, 0.1412], ["Mo", 0.8788, 0.4428, 0.0725], ["Te", 0.5442, 0.1091, 0.0053], ["Te", 0.5459, 0.1112, 0.1425], ["Mo", 0.0448, 0.7746, 0.0719], ["Te", 0.7112, 0.441, 0.0043], ["Te", 0.7126, 0.4439, 0.1403], ["Mo", 0.043, 0.2733, 0.0726], ["Te", 0.7107, 0.9423, 0.0051], ["Te", 0.7124, 0.9421, 0.1412], ["Ga", 0.5843, 0.8844, 0.7734], ["O", 0.2779, 0.9876, 0.7999], ["O", 0.3263, 0.989, 0.4037], ["O", 0.82, 0.195, 0.4752], ["O", 0.1472, 0.9989, 0.8685], ["O", 0.2875, 0.4689, 0.6831], ["O", 0.8231, 0.79, 0.2667], ["O", 0.9244, 0.4151, 0.8798], ["Al", 0.1202, 0.2138, 0.5699], ["O", 0.3562, 0.3754, 0.2903], ["Al", 0.9723, 0.2784, 0.5026], ["Ga", 0.6905, 0.6069, 0.6837], ["Ga", 0.218, 0.0814, 0.4914], ["O", 0.8839, 0.4871, 0.6984], ["O", 0.0046, 0.7109, 0.5548], ["O", 0.9222, 0.4224, 0.4225], ["O", 0.8565, 0.8634, 0.7069], ["O", 0.6446, 0.4448, 0.6659], ["Ga", 0.441, 0.6189, 0.684], ["O", 0.8904, 0.9537, 0.9], ["Al", 0.69, 0.0027, 0.3568], ["O", 0.1073, 0.6954, 0.4583], ["Ga", 0.0699, 0.5312, 0.4526], ["Ga", 0.8894, 0.291, 0.7272], ["O", 0.149, 0.3567, 0.8694], ["O", 0.7757, 0.9653, 0.5291], ["Ga", 0.8998, 0.8626, 0.6372], ["Ga", 0.3146, 0.3775, 0.6318], ["O", 0.2238, 0.3777, 0.5693], ["Al", 0.5662, 0.5419, 0.5869], ["O", 0.8267, 0.5428, 0.8256], ["O", 0.3135, 0.8837, 0.7012], ["O", 0.0369, 0.6929, 0.762], ["O", 0.9722, 0.2028, 0.5599], ["Al", 0.8221, 0.3917, 0.826], ["Al", 0.9925, 0.9643, 0.854], ["Ga", 0.0019, 0.5046, 0.642], ["O", 0.3882, 0.3199, 0.6885], ["O", 0.2667, 0.852, 0.5957], ["O", 0.8848, 1.0, 0.4311], ["Al", 0.4002, 0.0319, 0.6712], ["O", 0.3875, 0.2119, 0.4826], ["Ga", 0.7136, 0.8063, 0.562], ["O", 0.1775, 0.5777, 0.8212], ["O", 0.6824, 0.8656, 0.3323], ["O", 0.9095, 0.1463, 0.7253], ["Ga", 0.1777, 0.3607, 0.4184], ["O", 0.3862, 0.5937, 0.2339], ["Ga", 0.4894, 0.9676, 0.4151], ["Ga", 0.1053, 0.816, 0.6067], ["Ga", 0.2086, 0.09, 0.798], ["Ga", 0.0608, 0.422, 0.8417], ["O", 0.9933, 0.9799, 0.3467], ["Al", 0.4261, 0.5368, 0.2853], ["Ga", 0.1095, 0.1414, 0.321], ["O", 0.4967, 0.0043, 0.6312], ["O", 0.571, 0.4899, 0.4616], ["O", 0.8499, 0.6179, 0.4705], ["O", 0.7602, 0.7345, 0.3791], ["Al", 0.0137, 0.754, 0.4897], ["O", 0.5855, 0.8412, 0.585], ["Ga", 0.5285, 0.1958, 0.4888], ["O", 0.416, 0.615, 0.3401], ["O", 0.3969, 0.8899, 0.4821], ["O", 0.7283, 0.2488, 0.7088], ["Ga", 0.3531, 0.6549, 0.3943], ["O", 0.3946, 0.4924, 0.7956], ["O", 0.5706, 0.6496, 0.5342], ["Al", 0.1689, 0.6723, 0.7745], ["O", 0.0501, 0.0896, 0.8095], ["Al", 0.6117, 0.1719, 0.7598], ["Al", 0.703, 0.4977, 0.4927], ["Ga", 0.8645, 0.6804, 0.4039], ["O", 0.0158, 0.3778, 0.6791], ["O", 0.196, 0.5247, 0.4154], ["O", 0.2453, 0.1189, 0.3204], ["O", 0.1319, 0.0982, 0.5395], ["O", 0.6436, 0.9546, 0.6996], ["Ga", 0.4075, 0.2711, 0.3068], ["O", 0.3426, 0.425, 0.442], ["O", 0.4893, 0.0971, 0.5443], ["Al", 0.5134, 0.6486, 0.791], ["Al", 0.7427, 0.3764, 0.662], ["Ga", 0.9701, 0.266, 0.3231], ["O", 0.5769, 0.1416, 0.4339], ["Ga", 0.8925, 0.4562, 0.3543], ["O", 0.0282, 0.1863, 0.2734], ["Al", 0.1583, 0.4499, 0.7141], ["O", 0.1677, 0.0858, 0.4241], ["O", 0.5064, 0.7664, 0.8303], ["Ga", 0.7565, 0.2807, 0.4367], ["O", 0.5087, 0.6888, 0.4257], ["O", 0.6027, 0.256, 0.6276], ["O", 0.7358, 0.1359, 0.5913], ["O", 0.4829, 0.7271, 0.7387], ["Al", 0.0028, 0.9767, 0.4152], ["O", 0.6869, 0.2586, 0.8125], ["O", 0.3102, 0.8015, 0.794], ["O", 0.0476, 0.4466, 0.5136], ["O", 0.3394, 0.6147, 0.5207], ["O", 0.4634, 0.1135, 0.7284], ["Ga", 0.5502, 0.8941, 0.6449], ["O", 0.3989, 0.7366, 0.6437], ["O", 0.9381, 0.3763, 0.7888], ["O", 0.3385, 0.8818, 0.8858], ["O", 0.9075, 0.6087, 0.3555], ["Al", 0.379, 0.9526, 0.7644], ["O", 0.8244, 0.1397, 0.3447], ["O", 0.0798, 0.9375, 0.6363], ["O", 0.4219, 0.2554, 0.3812], ["Ga", 0.3449, 0.9353, 0.5387], ["Ga", 0.2479, 0.3602, 0.8194], ["O", 0.4362, 0.5603, 0.6146], ["O", 0.9229, 0.8221, 0.8146], ["O", 0.1376, 0.3376, 0.7617], ["O", 0.6405, 0.9605, 0.4214], ["O", 0.0828, 0.2663, 0.4682], ["O", 0.5429, 0.5672, 0.7182], ["Al", 0.7995, 0.7966, 0.7712], ["Al", 0.6996, 0.5434, 0.792], ["O", 0.8024, 0.6456, 0.7413], ["O", 0.5427, 0.0069, 0.7813], ["O", 0.3129, 0.2601, 0.7996], ["O", 0.1586, 0.574, 0.6099], ["Ga", 0.7741, 0.0215, 0.4653], ["O", 0.6832, 0.3458, 0.4848], ["Ga", 0.8027, 0.9818, 0.7048], ["O", 0.5201, 0.227, 0.2896], ["Ga", 0.2472, 0.7278, 0.6623], ["O", 0.4548, 0.3751, 0.5938], ["Ga", 0.8485, 0.611, 0.588], ["O", 0.6645, 0.6654, 0.8051], ["O", 0.9932, 0.8339, 0.4357], ["Ga", 0.4683, 0.5771, 0.4773], ["O", 0.3511, 0.7998, 0.3934], ["O", 0.0775, 0.6982, 0.6591], ["O", 0.1513, 0.0919, 0.725], ["Al", 0.212, 0.8995, 0.8587], ["Ga", 0.5951, 0.1894, 0.3381], ["Ga", 0.2552, 0.8382, 0.4395], ["O", 0.7471, 0.9091, 0.7759], ["O", 0.8721, 0.687, 0.6517], ["O", 0.8546, 0.4599, 0.6057], ["O", 0.0867, 0.7472, 0.86], ["O", 0.9783, 0.4125, 0.3121], ["O", 0.5825, 0.3986, 0.7764], ["Al", 0.2879, 0.0974, 0.3827], ["Ga", 0.4405, 0.3877, 0.7522], ["O", 0.6632, 0.6779, 0.6268], ["O", 0.1908, 0.6082, 0.718], ["O", 0.8471, 0.9884, 0.6313], ["O", 0.1971, 0.9189, 0.5009], ["O", 0.591, 0.6039, 0.3011], ["O", 0.5603, 0.0283, 0.3452], ["O", 0.8596, 0.8043, 0.5697], ["Ga", 0.0581, 0.1642, 0.7487], ["O", 0.6948, 0.5291, 0.5565], ["Al", 0.599, 0.1338, 0.5948], ["O", 0.1662, 0.2083, 0.6331], ["Al", 0.9412, 0.6491, 0.7064], ["O", 0.1116, 0.2723, 0.3588], ["Ga", 0.3482, 0.7367, 0.8533], ["O", 0.3194, 0.6405, 0.9093], ["Ga", 0.1895, 0.5023, 0.5552], ["Al", 0.193, 0.0941, 0.6607], ["Ga", 0.4344, 0.3459, 0.4374], ["Al", 0.4891, 0.3013, 0.6446], ["O", 0.7276, 0.3197, 0.3695], ["Al", 0.8293, 0.0737, 0.581], ["Ga", 0.4429, 0.6879, 0.5754], ["Ga", 0.8318, 0.8604, 0.3272], ["Ga", 0.5923, 0.6994, 0.3616], ["Al", 0.964, 0.7011, 0.8198], ["O", 0.3427, 0.1188, 0.6412], ["H", 0.2981, 0.5548, 0.2257], ["H", 0.6667, 0.6472, 0.2802], ["H", 0.9934, 0.145, 0.2414], ["H", 0.8901, 0.7728, 0.26], ["H", 0.9442, 0.4756, 0.9068], ["H", 0.8023, 0.9156, 0.8929], ["H", 0.2805, 0.5529, 0.8998], ["H", 0.3484, 0.8809, 0.9221]]}, "definitions": "The barrier for holes is the channel's valence edge less the insulator's, and that for electrons is the insulator's conduction edge less the channel's. By our own rule, the glass's valence edge passes over one filled level for every 20 anions, which in oxides usually puts it 0.2 to 0.7 eV under the highest, and with nitrogen can put it further. Its conduction edge passes over up to as many empty levels that are spread over fewer than ten atoms.", "run_times": ["r²SCAN and HSE06 on the channel in our DFT code, 2 runs (3 to 12 atoms): 17 to 235 s each on 16 vCPUs (AMD EPYC, Intel Xeon).", "melt, quench and vibrations of the glass with PET-MAD, 6 runs (125 atoms): 1,431 to 3,516 s each on 4 vCPUs (AMD EPYC, Intel Xeon).", "r²SCAN relaxation of the glass in our DFT code, 6 runs (125 atoms): 185 to 654 s each on 16 vCPUs (AMD EPYC, Intel Xeon).", "levels of the glass in our DFT code, once with HSE06 and twice with dielectric-dependent PBE0, 6 runs (125 atoms): 289 to 630 s each on 16 vCPUs (AMD EPYC, Intel Xeon).", "melt and quench of the film with PET-MAD, 16 runs (182 atoms): 1,512 to 4,133 s each on 4 vCPUs (AMD EPYC, Intel Xeon).", "relaxation of the sheet on the film with PET-MAD and D3, 16 runs (218 atoms): 268 to 1,009 s each on 4 vCPUs (AMD EPYC, Intel Xeon).", "r²SCAN+rVV10 relaxation of the stack in our DFT code, 16 runs (218 atoms): 98 to 189 s each on 16 vCPUs (AMD EPYC, Intel Xeon)."]}